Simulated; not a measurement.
{"formula": "Mg2PtAu", "space_group": "P4/mmm", "property": "Mössbauer parameters", "of": {"nucleus": "197Au"}, "method": {"name": "r²SCAN", "program": "dft", "known_error": "Those of linear gold(I) were 11 to 38% too small, and those of square-planar gold(III) up to 1.9 mm/s off, most of all where the measured one is near zero."}, "notes": ["Spin–orbit coupling is left out, which can move the gradients at and beside Pt and Au. In our tests it moved some heavy elements' by next to nothing, and Bi's in Bi₂Se₃ by over half.", "The line was fitted to shifts from −1.47 to +2.45 mm/s, so one outside that range may be further off."], "caution": "The crystal's structure or ground state is in some doubt; see the notes after the results.", "structure": {"cell": {"a": 4.64, "c": 3.055}, "sites": [["Mg", "2e", 0, 0.5, 0.5], ["Pt", "1a", 0, 0, 0], ["Au", "1c", 0.5, 0.5, 0]], "relaxed_in": "r²SCAN", "starting_structure": "a calculated one from the Alexandria database"}, "values": {"sites": {"Au": {"isomer_shift_mm_per_s": null, "quadrupole_splitting_mm_per_s": 0.19, "Vzz_1e21_V_per_m2": 1.76, "asymmetry": 0, "Vzz_axis": "along c (towards a neighbouring Au)"}}}, "ground_state": {"method": "r²SCAN", "program": "dft", "energy_above_hull_meV_per_atom": 20, "magnetic_order": "none"}, "notes_on_the_results": {"notes": ["The parameters are for atoms at rest. Velocities are for the γ ray of 77.3 keV. The splitting has the sign of eQVzz, for the ground level's tabulated quadrupole moment Q of +547 mb (Stone, IAEA, INDC(NDS)-0833, 2021).", "At Au the isomer shift comes out as +4.57 mm/s.", "At Au, a coarser mesh of k-points changes the quadrupole splitting by 0.02 mm/s.", "By Löwdin's projections in the DFT code, Au's d orbitals hold 9.83 electrons, and dxy + dx²−y² − (dxz + dyz)/2 − dz² is +0.01, with z along the axis of Vzz. These counts move charge from anions to cations, so they compare only between sites with like neighbours, and to about 0.03 electron. A positive imbalance makes Vzz more positive, but uneven p orbitals, which aren't counted, often outweigh it.", "The isomer shift is against a source in Pt, from the density at the nucleus by a straight line that is fitted to the measured shifts of 12 sites. It misses those by nearly a fifth of their range, so the shift isn't given as a value.", "The remaining notes are on the crystal's structure and ground state.", "The crystal's relaxation began in space group Pmm2 with 4 atoms in the primitive cell, and ended within 0.03 Å of the higher symmetry of space group P4/mmm.", "Another structure of this formula, one from Alexandria in space group P4/mmm too but with its atoms arranged differently, lies 8 meV per atom below the crystal."]}, "run_times": {"this_property": ["r²SCAN single point with electric field gradients (4 atoms, 15,028 k-points): 2.8 min on 4 vCPUs (Intel Xeon).", "r²SCAN single point with electric field gradients on a coarser k-mesh as a check (4 atoms, 5,928 k-points): 74 s on 4 vCPUs (Intel Xeon).", "r²SCAN single point (4 atoms, 3,000 k-points): 50 s on 4 vCPUs (Intel Xeon).", "Together these used 20 vCPU-minutes."]}}